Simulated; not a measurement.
{"formula": "CaF2", "space_group": "Fm-3m", "property": "sound speeds, the Debye temperature, and rough estimates of the thermal conductivity", "method": {"name": "Christoffel's equation for sound, starting from the crystal as relaxed in rVV10", "program": "VASP 6.6.1", "run_in": "rVV10", "by_quantity": ["Debye temperature, longitudinal speed of sound, transverse speed of sound: rVV10, from the elastic constants"], "in_general": "The elastic constants, from strained cells in the ground state's own method, give the speeds and the Debye temperature. Cahill's model gives the conductivity of a glass, and Slack's formula a rough one for the crystal, with no scattering calculated and the anharmonicity guessed from Poisson's ratio. In our test on 51 measured crystals, with r²SCAN's elastic constants, Slack's was typically off by a factor of 2.6, either way. The ground state's own program gives the stresses. Our own scripts fit the elastic constants to them, and apply the published formulas."}, "structure": {"cell": {"a": 5.47}, "sites": [["Ca", "4a", 0, 0, 0], ["F", "8c", 0.25, 0.25, 0.25]], "relaxed_in": "rVV10", "starting_structure": "a measured one from the Crystallography Open Database"}, "values": {"longitudinal_sound_speed_of_a_polycrystal_in_km/s": 6.68, "shear_sound_speed_of_a_polycrystal_in_km/s": 3.59, "Debye_mean_of_the_sound_speeds_in_km/s": 3.98, "highest_sound_speed_in_any_direction_in_km/s": 7.2, "lowest_sound_speed_in_any_direction_in_km/s": 3.19, "acoustic_impedance_of_a_polycrystal_in_MRayl": 21.2, "Debye_temperature_from_the_elastic_constants_in_K": 496, "least_lattice_thermal_conductivity_at_300_K_by_Cahill's_model_in_W/(m_K)": 1.13, "lattice_thermal_conductivity_at_300_K_by_Slack's_formula_in_W/(m_K)": 12.3}, "notes_on_the_results": {"notes": ["Sound, from the elastic constants by VASP's rVV10: in a polycrystal 6.68 km/s lengthwise and 3.59 in shear, from a bulk modulus of 86.9 GPa, a shear modulus of 40.8 GPa and a density of 3.17 g/cm³. Its acoustic impedance is 21.2 MRayl.", "The three waves' speeds in km/s are 7.20, 3.19 and 3.19 along a. Over all directions they range from 3.19 to 7.20.", "Debye temperature: 496 K, from a mean speed of 3.98 km/s, which is over the single crystal's directions and weights the slowest waves most.", "Cahill's model gives 1.13 W/(m K) at 300 K for the conductivity that its lattice would have as a glass, which is roughly the least that it could have.", "Slack's formula gives 12 W/(m K) at 300 K, for 3 atoms in the primitive cell and a Grüneisen parameter of 1.75, which is only guessed from Poisson's ratio, 0.30. No scattering of phonons was calculated."]}, "run_times": {"this_calculation": ["The learned potential PET-OMat, finite-difference Hessian to precondition DFT's relaxation, 2 runs (3 atoms): 7 to 8 s each on 4 vCPUs (AMD EPYC).", "VASP, rVV10 relaxation in a fixed cell for the elastic constants, 2 runs (3 atoms, 432 k-points, 2 steps): 26 to 44 s each on 16 vCPUs (AMD EPYC).", "Together these used 20 vCPU-minutes."]}}